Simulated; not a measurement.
{"formula": "MnPt5", "space_group": "C2/m", "property": "surface energy and work function", "of": {"face": "(0 0 1)", "terminations": ["3 Pt, with MnPt2 at 2.26 Å beneath it as cut", "MnPt2, with 3 Pt at 2.26 Å beneath it as cut"]}, "method": {"name": "r²SCAN on a slab", "program": "dft", "known_error": "In our r²SCAN tests on four faces of Fe and Ni, work functions were 0.25 to 1.0 eV too low, and Fe's mean surface energy matched measurement; other magnets' are untested."}, "notes": ["The slab was started in the crystal's magnetic order, and no other was tried at the face.", "The surface stress is rough: in our test on one face of a metal, it went from 0.8 to 1.9 N/m with the mesh and the thickness.", "The moments are sizes, for each element's outermost atoms, however deep those lie. Each is within a sphere whose radius is about 0.4 of its atom's shortest bond, so a change in that bond at the face changes the value by that alone.", "The cut breaks 29.8 Pt–Pt (2.76 to 2.79 Å) and 14.9 Mn–Pt (2.75 to 2.78 Å) bonds per nm², for the two new faces together.", "The slab's two sides differ, so its energy and stress are their means, and any pair of numbers is in the order of the terminations.", "The slab is bare and stoichiometric. A learned potential (PET-OMat) chose its cut and starting positions, from which r²SCAN relaxed it, with its middle held. A reconstruction may have been missed, and no other thickness was tried.", "The values leave out spin–orbit coupling.", "The remaining notes are on the crystal's structure and ground state.", "A non-collinear magnetic order, of which none was calculated, may be lower.", "r²SCAN can give a metal moments that are too large, or that the real one lacks, and can choose the wrong order."], "caution": "The crystal's structure or ground state is in some doubt; see the notes after the results.", "structure": {"cell": {"a": 4.793, "b": 8.395, "c": 4.792, "beta": 109.63}, "sites": [["Mn", "2a", 0, 0, 0], ["Pt", "2d", 0, 0.5, 0.5], ["Pt", "4g", 0, 0.3351, 0], ["Pt", "4h", 0, 0.1659, 0.5]], "relaxed_in": "r²SCAN", "starting_structure": "a calculated one from the Alexandria database", "slab": {"atoms": 72, "thickness_A": 13.5, "surface_cell": {"a": 8.39, "b": 9.59, "gamma": 90.0}}}, "values": {"mean_surface_energy_J_per_m2": 1.71, "work_function_eV": [5.58, 5.22], "mean_tensile_surface_stress_averaged_over_directions_N_per_m": 4.3, "outer_atoms_move_out_from_slab_middle_A": [{"Pt": -0.02}, {"Pt": -0.01, "Mn": 0.07}], "moment_within_spheres_of_topmost_atoms_μB": [{"Mn": 4.09}, {"Mn": 4.25}], "their_moment_within_spheres_in_the_crystal_μB": [{"Mn": 4.09}, {"Mn": 4.09}]}, "ground_state": {"method": "r²SCAN", "program": "dft", "energy_above_hull_meV_per_atom": 42, "magnetic_order": "antiferromagnetic"}, "notes_on_the_results": {"notes": ["The remaining notes are on the crystal's structure and ground state.", "The crystal lies 42 meV per atom above another structure of this formula, one from Alexandria in space group Cmmm.", "In its magnetic order, a distortion shifts atoms by up to 0.02 Å, which is averaged out in the structure that is given."]}, "run_times": {"this_property": ["The learned potential PET-OMat, first guess at the structure, which DFT may not use (24 atoms): 10 s on 4 vCPUs (Intel Xeon).", "The learned potential PET-OMat, screening and relaxations of candidate slabs, 3 runs (at most 96 atoms): from 50 s (1 face) to 3.4 min (7 faces) on 16 vCPUs (AMD EPYC), summing to 5.3 min.", "r²SCAN relaxation in a fixed cell, 5 runs (72 atoms, spin-polarised, cell with vacuum): from 4.6 min (16 k-points, 6 steps) to 6.8 min (18 k-points, 5 steps) on 16 vCPUs (AMD EPYC), summing to 30 min.", "r²SCAN single point, 8 runs (spin-polarised): from 2.6 min (24 atoms, 612 k-points) to 9.0 min (72 atoms, 36 k-points, cell with vacuum) on 16 vCPUs (AMD EPYC), summing to 40 min.", "Together these used 20 vCPU-hours.", "These runs were for 5 cuts of its faces together."]}}